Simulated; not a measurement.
{"formula": "InGa2Sn", "space_group": "P4/mmm", "property": "optical response and colour of a metal", "method": {"name": "r²SCAN", "program": "dft", "known_error": "In our tests on 21 metals, its reflectance near 633 nm missed the measured one by 4 percentage points in the median, but by 19 to 28 in copper, TiN and AuAl₂, and in an earlier test by 38 in VN."}, "notes": ["The spectrum is that of independent particles, without local fields or spin–orbit coupling. The free electrons' damping isn't calculated, but taken as 0.1 eV. The transitions between bands are smeared by 0.1 eV, and their lifetimes, which would smooth peaks and dips, are left out.", "A reflectance is a flat surface's at normal incidence, and the colour is that of its mirror reflection in daylight. They and ε are means over polarisations. The film is free-standing and has that mean ε, and the sunlight is AM1.5G. The sphere is far smaller than the wavelength, and a value for a range is a mean over photon energy.", "The lowest plasmon is taken as the first energy at which ε₁ rises through zero with an ε₂ under 2, or under 5 if that zero is sharp. The strongest peak of energy loss can lie far higher. Over 8 eV ε₁ often grazes zero, so the plasmon can be many eV wide, and another zero could have counted. Its energy hasn't been tested against measurement.", "The remaining notes are on the crystal's structure and ground state.", "r²SCAN puts grey tin, the reference for Sn, about 0.1 eV per atom too far below white tin, the metal (against the real difference in Mehl et al., arXiv:2010.07168). So a metal's formation energy can be about 0.1 eV too high for each Sn atom, as our fit to measured intermetallics also finds, with a wide scatter. That changes its energy above the hull only where elemental Sn is a competing phase."], "structure": {"cell": {"a": 4.69, "c": 4.09}, "sites": [["In", "1a", 0, 0, 0], ["Ga", "2e", 0, 0.5, 0.5], ["Sn", "1c", 0.5, 0.5, 0]], "relaxed_in": "r²SCAN", "starting_structure": "a calculated one from the Alexandria database"}, "values": {"unscreened_plasma_energy_of_free_electrons_eV": 10.64, "least_unscreened_plasma_energy_over_polarisations_eV": 10.52, "polarisation_of_plasmon_and_onset": "none, as they are those of the mean ε", "lowest_plasmon_eV": 12.76, "interband_onset_eV": null, "reflectance_percent": {"450 nm": 89, "550 nm": 88, "633 nm": 88, "650 nm": 89}, "permittivity_at_633_nm": {"ε1": -45, "ε2": 21}, "interband_ε2": {"0.5 eV": 151, "0.75 eV": 79, "1 eV": 49, "1.25 eV": 34, "1.5 eV": 37, "2 eV": 19, "3 eV": 6.0, "5 eV": 1.2}, "plasmonic_quality_−ε1/ε2_at_633_nm": 2.1, "colour_CIELAB": {"L*": 95, "a*": 0, "b*": -1, "C*": 1}, "sunlight_absorbed_by_an_opaque_piece_percent": 10, "daylight_through_a_10_nm_film_percent": 10, "width_of_hyperbolic_range_eV": 0.0, "absorption_of_a_small_sphere_in_water_um2_per_um3": {"400 to 700 nm": 3.3, "700 to 1350 nm": 0.95}, "mean_interband_ε2_from_800_to_2500_nm": 60}, "ground_state": {"method": "r²SCAN", "program": "dft", "energy_above_hull_meV_per_atom": 161, "magnetic_order": "none"}, "notes_on_the_results": {"notes": ["The free electrons' plasma energy is 10.64 eV (10.7 across c and 10.5 along c). With the transitions between bands, the lowest plasmon lies at 12.76 eV, where the mean ε₁ rises through zero and ε₂, with the free electrons' part, is 0.09.", "The mean ε₂ of the transitions between bands is already over 1 at 0.3 eV, the lowest energy that is looked at, so no onset is given. A clear window, in which it stays under 1 just above the plasmon, is looked for only where the plasmon lies under 5 eV.", "At 633 nm, depending on the polarisation, it reflects 90% across c and 85% along c, a contrast of 5 points.", "The absorption of a small sphere of it in water has no strong, clear peak between 0.5 and 5 eV, but rises to 37 μm² per μm³ by 5 eV. The sphere's plasmon needs ε₁ near −3.5 and a small ε₂."]}, "run_times": {"this_property": ["r²SCAN single point with independent-particle optics (4 atoms, 686 k-points, 54 bands, k·p interpolation between the k-points): 47 s on 4 vCPUs (AMD EPYC)."]}}